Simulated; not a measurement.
{"formula": "Pb3Pa2Se8", "space_group": "C2/m", "property": "spin–orbit splittings at the band edges", "method": {"name": "r²SCAN with spin–orbit coupling", "program": "dft", "known_error": "In our tests on 11 semiconductors with no atom heavier than tellurium, r²SCAN's split-off energies were typically 5% under the measured ones (in Carrier and Wei, arXiv:cond-mat/0403409), while its gaps are usually too narrow, and its spin splittings have had only one test against measurement (Sakano et al., arXiv:1205.3005)."}, "notes": ["The bands, and so the gap, were made self-consistent with spin–orbit coupling, with no atom moved.", "The crystal has an inversion, which with time reversal keeps every level twofold, so no band's spins are split.", "Coordinates of k are in the reciprocal axes of the conventional cell.", "The remaining notes are on the crystal's structure and ground state.", "Few compounds of Pa have been made, so a missing competing phase is likelier than usual.", "The ground state's two gaps alone don't show whether spin–orbit coupling has inverted the bands.", "Without spin–orbit coupling, the gap in r²SCAN+rVV10 of a compound of Pb, Bi or Po can be far wider than the real one, as it is in PbTe and Bi₂Te₃.", "With spin–orbit coupling a gap in r²SCAN+rVV10 is usually too narrow, unless the bands are inverted, so it needn't be nearer the real one than the gap without."], "caution": "Some of these results are doubtful; see the notes after them.", "structure": {"cell": {"a": 14.749, "b": 8.49, "c": 6.87, "beta": 108.21}, "sites": [["Pb", "2a", 0, 0, 0], ["Pb", "4h", 0, 0.2583, 0.5], ["Pa", "4i", 0.2555, 0, 0.5187], ["Se", "4i", 0.1368, 0, 0.7471], ["Se", "4i", 0.3638, 0, 0.27], ["Se", "8j", 0.1432, 0.2379, 0.2623]], "relaxed_in": "r²SCAN+rVV10", "starting_structure": "a calculated one from the Alexandria database"}, "values": {"r²SCAN_gap_without_the_coupling_eV": 0.93, "r²SCAN_gap_with_the_coupling_eV": 0.67, "valence_top_at": "zone-boundary point k = (1, 0, 0)", "conduction_bottom_at": "zone-boundary point k = (1, 0, 0)", "valence_spin_splitting_meV": 0, "valence_spin_splitting_coefficient_α_eV_Å": 0, "conduction_spin_splitting_meV": 0, "conduction_spin_splitting_coefficient_α_eV_Å": 0}, "ground_state": {"method": "r²SCAN+rVV10", "program": "dft", "energy_above_hull_meV_per_atom": 74, "magnetic_order": "none"}, "notes_on_the_results": {"notes": ["In so narrow a gap the coupling may have inverted the bands, which this calculation doesn't check.", "Without the coupling, neither edge is a threefold level that lies clear of the other bands, so no split-off energy is given."]}, "run_times": {"this_property": ["r²SCAN single point (13 atoms, 24 k-points): 9 s on 4 vCPUs (AMD EPYC).", "r²SCAN single point (13 atoms, 120 k-points): 6 s on 16 vCPUs (AMD EPYC).", "r²SCAN single point with band energies (13 atoms, 60 k-points, bands at 111 k-points): 16 s on 16 vCPUs (AMD EPYC).", "r²SCAN single point with band energies (13 atoms, 60 k-points, bands at 10 k-points): 17 s on 4 vCPUs (AMD EPYC).", "r²SCAN+SOC single point with band energies (13 atoms, 48 k-points, with a search for the band edges over many further k-points): 26 s on 16 vCPUs (Intel Xeon).", "Together these used 15 vCPU-minutes."]}}